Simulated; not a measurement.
{"material": "amorphous Si₈₅Mg₁₀Y₅ oxynitride with 30% N", "family": "silicate, aluminate and oxynitride glasses", "design": {"Al": 0, "Mg": 10, "Sr": 0, "La": 0, "Y": 5, "Sc": 0, "Ta": 0, "Ti": 0, "nitrogen": 30}, "nominal_atomic_percent": {"Si": 32.31, "Mg": 3.8, "Y": 1.9, "O": 43.39, "N": 18.59}, "method": "A learned potential (a NEP fitted to r²SCAN) cooled 16 melts of about 400 atoms from 4190 K at 7 K/ps in LAMMPS. Anions were kept from pairing in the melts, and any percentage of N in the name is of the anions. The densities and neighbours are the potential's, at 300 K, over the 16 that stayed amorphous. The mean coordination counts the anions around a cation, which lie within 2.7 Å of Mg, 2.1 Å of Si and 3 Å of Y, or 0.1 Å more for nitrogen. The neighbours are counted in the same way. The rest are means over small cells, which the potential quenched faster. r²SCAN in the DFT code relaxed the atoms without spin, in a cell whose volume the potential had set, and HSE06 was run on the result. A gap lies between a cell's highest filled and lowest empty levels at Γ, so tail and defect states count. The formation energy is from the elements' crystals and O₂ and N₂ molecules, with no correction. The quench is many orders of magnitude faster than any real melt's, and the glass has no hydrogen or pores, so a deposited film may be denser or lighter. This composition may crystallise, unmix or lose nitrogen when it is really melted.", "check_against_measurements": {"summary": "This method's density was compared with 56 measurements on bulk silicate, aluminate and oxynitride glasses, of which 23 were new after the potential's last refit. It was 4% low on average and 11% low at worst, in the only glass with Ta, and a change between two glasses was off by 3.7% (root mean square). Only one glass had Ti, and every one with nitrogen also had Mg, Sr, Sc, Y or La. The number density is the same quantity over the known mean mass, so it has the same errors. No deposited film was compared, and nor was any gap, formation energy or coordination number.", "properties": {"density": {"bar": "met", "least_change_taken_as_resolved": "8%"}, "number density": {"bar": "met", "least_change_taken_as_resolved": "8%"}}}, "density_g_per_cm3": {"mean": 2.72, "standard_error": 0.01}, "atoms_per_nm3": {"mean": 77.125, "standard_error": 0.283}, "mean_coordination": {"mean": 4.172, "standard_error": 0.006}, "formation_energy_ev_per_atom": {"mean": -2.31, "standard_error": 0.015}, "r2scan_gap_ev": {"mean": 3.744, "standard_error": 0.148}, "hse06_gap_ev": {"mean": 4.69, "standard_error": 0.148}, "each_glass_density_g_per_cm3": [2.67, 2.742, 2.689, 2.694, 2.717, 2.771, 2.698, 2.725, 2.788, 2.776, 2.694, 2.71, 2.643, 2.765, 2.705, 2.735], "neighbours": {"Mg": {"O": {"number": 3.407, "distance_angstrom": 2.119}, "N": {"number": 1.202, "distance_angstrom": 2.175}}, "Si": {"O": {"number": 2.453, "distance_angstrom": 1.641}, "N": {"number": 1.551, "distance_angstrom": 1.731}}, "Y": {"O": {"number": 4.582, "distance_angstrom": 2.385}, "N": {"number": 1.566, "distance_angstrom": 2.471}}}, "small_cells": {"asked": 6, "relaxed": 6, "with_hse06": 6, "whose_relaxation_ended_early": 0, "with_crystalline_order": 0}, "run_times": ["a learned potential's quench at 7 K/ps in LAMMPS, 4 melts to a run, 4 runs (400 to 402 atoms): 4,256 to 4,359 s each on 4 vCPUs (AMD EPYC).", "a learned potential's quench of 6 small cells in LAMMPS (79 atoms): 311 s on 4 vCPUs (AMD EPYC).", "r²SCAN relaxation, 6 runs (76 to 79 atoms): 21 to 129 s each on 16 vCPUs (Intel Xeon).", "r²SCAN single point, 6 runs (76 to 79 atoms): 6 to 16 s each on 16 vCPUs (Intel Xeon).", "HSE06 single point, 6 runs (76 to 79 atoms): 17 to 39 s each on 16 vCPUs (Intel Xeon)."]}